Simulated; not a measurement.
{"step": "Ru(cymene)(chd)* → Ru(cyclo[C(CH(CH2)(CH3))CHCHC(CH3)CHCH])(chd)* + H*", "covered_by": "H*, 20 in the cell, or 11.8 a nm²", "abbreviations": {"cymene": "p-cymene, C10H14", "chd": "1,3-cyclohexadiene, C6H8"}, "face": "Ru(10-15)", "about": "Part of a network of reactions for the thermal atomic layer deposition of Ru on itself. The slab was cut from the crystal at rev-vdW-DF2's lattice (a = 2.711, c = 4.276 Å), and is 7.2 Å thick, with its lowest 50% of atoms held. It has narrow (0001) terraces, between steps of both close-packed sorts. In rev-vdW-DF2's tests of this slab with Cl, CO and an adatom, a finer k-mesh than the energies' moved an energy of adsorption by up to 0.01 eV (0.6%), a wider cell (where the site was the same) by 0.01 eV (0.6%), and more held layers by 0.13 eV (7.0%), where the percentages are of those energies' mean size.", "method": "Plane-wave PAW DFT in our DFT code. rev-vdW-DF2 made the structures and vibrations, from starts that learned potentials proposed, and r²SCAN+rVV10, optB88-vdW and RPBE are single points on those structures. optB88-vdW is close kin to rev-vdW-DF2, so their agreement shows little. RPBE has no dispersion, so it binds large fragments too weakly, to the slab and to each other. A star marks what is adsorbed. Energies are electronic, with no zero-point energy unless they say so. PET-MAD ran with D3 dispersion. The slab is Ru100, with its lowest 50 atoms held, in a cell of 1.69 nm² by 25 Å, with a dipole correction. Its k-mesh is 2×2 shifted for structures and 2×2 shifted for energies, which are extrapolated from a Gaussian smearing of 0.2 eV. Each energy had a search for lower electronic states. rev-vdW-DF2's also tested for a magnet, and the other methods have spin only where it found one. In a bond or a structure the slab's atoms are marked (s) and the layer's (l), and z is from the slab's highest atom under the layer alone. Atoms count as bonded within 1.22 times the sum of their covalent radii plus 0.1 Å, and hollows of different stacking aren't told apart. Wavenumbers are with the slab held still, so by the reduced mass the stretch of a bond to one of its atoms is too low, by up to about half where that atom is much the lighter. The layer is held still too, so the stretch of a heavy atom's bond to one of its light atoms can be several times too low. The layer's copies are spectators, and whatever the equation names is added to them. Every structure has that same count, which stay whole on the slab but are arranged anew, and its energy is taken against the layer alone, as its own search arranged it, which needn't be the lowest way. What is added can squeeze the spectators into the rest of a small cell, which can cost more than on a wide face at this coverage. Only a metal atom that is added, bare or in a complex, may bond to spectators, and not if one of its ligands is their like. Any other bond to one counts as another species, and so as another step. Whether such a layer would form, or last at a process's temperature, isn't tested here. Each reactant and product is at its lowest found, in a cell of its own with the whole layer. But Ru(cymene)(chd)* was sought by landing the free molecule, so a lower form may lie behind a barrier. A path may pass through such a form, and the values still count from the given one.", "the_layer_alone_in_rev-vdW-DF2": {"copies_by_their_bonds": {"H to 3 Ru": 10, "H to 2 Ru": 10}}, "search": "The learned potential PET-MAD began 18 scans and 40 guesses with the bonds half made, tried tops in 64 further arrangements of the spectators, and refined the lowest. A further search put DFT's top on the clean face among the spectators. Another search began from a low pose of Ru(cymene)(chd)* that DFT had relaxed, and DFT also tried pulling that apart. DFT tried only the lowest few paths, and a lower one may exist. Moves between sites, of the spectators too, are taken to be faster than the step.", "known_errors": ["Against 15 barriers of small molecules on Ru, Rh, Ir and NiAl, derived from measurements (three are those of functionals that match molecular beams, one of them RPBE), the mean absolute error was 0.41 eV (46% of the mean size) in rev-vdW-DF2, 0.50 (55%) in r²SCAN+rVV10, 0.35 (39%) in optB88-vdW and 0.16 (18%) in RPBE. On average rev-vdW-DF2 put the 7 from the gas 0.56 eV (77%) too low, the 5 splittings on the surface 0.29 eV (31%) too low and the 3 recombinations 0.28 eV (22%) too high. In rev-vdW-DF2, 29 differences between them of over 0.2 eV (0.87 on average) were 58% off, and 86% had the right sign. So rev-vdW-DF2 missed our pass mark (0.2 eV and 25%, with differences under 50% off and 85% right in sign). RPBE met it. Trends between faces are barely tested. No measured case had a halogen, a precursor or a large ligand, or was on Mo or a silicide.", "In all 26 whole reactions that were checked against tabulated enthalpies (of metal halides, carbonyls and RuO₄), all four methods put the way from the gaseous precursor to the film too far uphill, by a mean 1.6 to 1.9 eV a molecule (47% to 57% of the mean size). Their spread doesn't show this error, and how it's shared among the steps is unknown.", "That check is of clean faces. Among spectators only two values were checked, water's binding among O on Ru and CO's barrier to burning among O on Rh (with 0.44 of a layer, against the measured 0.5), and the mean absolute error was 0.18 eV (20% of the mean size) in rev-vdW-DF2, 0.33 (37%) in r²SCAN+rVV10, 0.18 (21%) in optB88-vdW and 0.27 (30%) in RPBE. These are too few for a pass.", "A lower arrangement may exist. A fragment that is no step's reactant has seldom had such a start.", "Of 161 random states and tops on covered faces, a search twice as long from another seed found one lower by over 0.1 eV for 29 (18%), by 1.12 eV at most, and only a higher one for 25. It found one for 1 of the 2 that had none.", "In 14 random cases with no spin in the narrower cells, VASP's r²SCAN+rVV10 gave the saddles' heights over their two ends within 0.008 eV of this program's on average (1.0% of their mean size), and 0.04 eV at worst."], "outcome": "The top is a saddle that was converged on DFT's forces, with a negative curvature along its mode. DFT relaxations from its two sides gave the structures before and after it. Those could stop at 0.05 eV/Å, so either may be a shelf and no true minimum.", "top_above_the_reactants_eV": {"covered": {"rev-vdW-DF2": 1.31, "r²SCAN+rVV10": 1.41, "optB88-vdW": 1.39, "RPBE": 1.47, "range": "0.16 eV, 11% of their mean size (0.10 eV without RPBE)"}, "clean": {"rev-vdW-DF2": 0.7, "r²SCAN+rVV10": 0.65, "optB88-vdW": 0.8, "RPBE": 1.01}}, "top_above_the_free_molecule_eV": {"covered": {"rev-vdW-DF2": -2.39, "r²SCAN+rVV10": -2.97, "optB88-vdW": -1.98, "RPBE": 1.76, "range": "4.73 eV, 208% of their mean size (0.99 eV without RPBE)", "signs": "differ, but only by RPBE's"}, "clean": {"rev-vdW-DF2": -4.97, "r²SCAN+rVV10": -5.75, "optB88-vdW": -4.71, "RPBE": -1.04}}, "rise_of_the_top_from_the_clean_face_eV": {"rev-vdW-DF2": 2.58, "r²SCAN+rVV10": 2.78, "optB88-vdW": 2.73, "RPBE": 2.8, "range": "0.22 eV, 8% of their mean size (0.20 eV without RPBE)", "signs": "agree"}, "entrance": "PET-MAD pressed the molecule through the layer onto the slab and lifted it off in several ways, and DFT relaxed only the highest point of the lowest one or two, with the height of its centre held and springs that keep its bonds from stretching far, which can raise it. A point whose layer then moved by over 0.8 Å is passed over, so the easiest way in may be lower. It lay 2.0 Å from the slab, and at -1.24 eV against the free molecule in rev-vdW-DF2. So no clear barrier over the gas was seen, but the potential may hide one further in. In rev-vdW-DF2 it takes 0.9 eV/Å to hold it there, so it's on a steep slope, and the top lies elsewhere. The layer moved by up to 0.6 Å in that relaxation, so a point further in may lie higher.", "rates": {"about": "By transition-state theory, at kT/h over the highest in free energy of the top and the two sides, with no tunnelling, diffusion or count of equivalent paths. Where two fragments meet, a constant is per site, and is to be multiplied by both coverages. The adsorbate's atoms vibrate harmonically on a rigid slab, with imaginary modes and those under 50 cm⁻¹ raised to that, which understates the entropy of what is loosely bound. They leave out the layer's own vibrations and the entropy of its arrangements. The products apart have no energy here, so no rise to them is counted.", "°C": [200, 300, 400], "forward": {"rev-vdW-DF2_zero_point_change_to_the_top_eV": -0.11, "rev-vdW-DF2_prefactor_over_the_top_at_300_°C_per_s": "1.0e+12", "log10_rate_constant_per_s": {"rev-vdW-DF2": [-0.8, 1.4, 3.0], "r²SCAN+rVV10": [-1.9, 0.6, 2.3], "optB88-vdW": [-1.7, 0.7, 2.4], "RPBE": [-2.5, 0.0, 1.8], "range": [1.7, 1.4, 1.2], "range_without_RPBE": [1.1, 0.8, 0.7]}}, "from_the_gas": {"about": "Of an ideal gas that is trapped at every collision, and then either leaves or takes this step, on 15 sites a nm². It assumes a free way to where the path begins, which may be a ready hole in the layer, so the real chance may be orders of magnitude lower.", "collisions_per_site_and_s_at_10_Pa": [4500.0, 4100.0, 3800.0], "log10_chance_per_collision_if_the_way_in_is_free": {"rev-vdW-DF2": [0.0, 0.0, 0.0], "r²SCAN+rVV10": [0.0, 0.0, 0.0], "optB88-vdW": [0.0, 0.0, 0.0], "RPBE": [-25.3, -22.3, -20.1], "range": [25.3, 22.3, 20.1], "range_without_RPBE": [0.0, 0.0, 0.0]}}}, "in_rev-vdW-DF2": {"apart": {"Ru(cymene)(chd)*": "Ru to 5 Ru; C to 1 Ru (×8); C to 2 Ru", "H*": "H to 2 Ru"}, "along_the_path": {"before": {"eV_against_the_top_on_the_structures_mesh": -0.82, "parting_C14–H17_Å": 1.1, "bonded": "Ru to 5 Ru; C to 1 Ru (×9)"}, "top": {"eV_against_the_top_on_the_structures_mesh": 0.0, "parting_C14–H17_Å": 1.49, "bonded": "Ru to 5 Ru; C to 1 Ru (×10); H to 2 Ru"}, "after": {"eV_against_the_top_on_the_structures_mesh": -0.2, "parting_C14–H17_Å": 2.12, "bonded": "Ru to 5 Ru; C to 1 Ru (×10); H to 2 Ru"}}, "at_the_top": {"bonds_to_the_slab_Å": {"Ru1–Ru(s)": [2.5, 2.59, 2.59, 2.61, 2.64], "C6–Ru(s)": [2.23], "C7–Ru(s)": [2.29], "C9–Ru(s)": [2.28], "C11–Ru(s)": [2.27], "C14–Ru(s)": [2.3], "H17–Ru(s)": [1.71, 1.98], "C24–Ru(s)": [2.32], "C26–Ru(s)": [2.19], "C28–Ru(s)": [2.23], "C30–Ru(s)": [2.16], "C38–Ru(s)": [2.2]}, "own_bonds_Å": {"C2–C6": 1.51, "C6–C7": 1.47, "C7–C9": 1.46, "C9–C11": 1.42, "C11–C12": 1.53, "C12–C14": 1.53, "C12–C18": 1.54, "Ru1–C22": 2.19, "C11–C22": 1.46, "C6–C24": 1.43, "C22–C24": 1.45, "C26–C28": 1.43, "C28–C30": 1.46, "C30–C32": 1.52, "C32–C35": 1.54, "Ru1–C38": 2.31, "C26–C38": 1.49, "C35–C38": 1.55, "Ru1–H39": 1.89, "C38–H39": 1.16}, "bader_charge_e": -0.61, "bader_charges_e": {"Ru1": 0.24, "C2": 0.03, "C6": -0.07, "C7": -0.1, "C9": -0.1, "C11": -0.09, "C12": 0.09, "C14": -0.15, "C18": 0.02, "C22": -0.13, "C24": -0.11, "C26": -0.11, "C28": -0.11, "C30": -0.11, "C32": 0.05, "C35": 0.03, "C38": -0.21}, "work_function_eV": {"the_layer_alone": 5.53, "with_it": 4.03}, "wavenumbers_cm-1": "714i 68 80 88 105 115 141 151 174 179 189 201 213 215 221 242 247 273 285 294 321 334 343 354 380 416 430 442 469 501 507 528 549 563 578 614 639 665 740 741 754 792 814 818 819 829 848 870 886 895 899 920 942 963 968 975 980 1003 1016 1026 1035 1055 1063 1086 1099 1125 1140 1143 1163 1178 1182 1201 1239 1247 1273 1283 1289 1303 1309 1329 1338 1348 1348 1354 1379 1390 1407 1411 1420 1427 1428 1438 1442 1446 1452 1678 2334 2875 2878 2889 2899 2913 2921 2934 2966 2976 2981 2994 2999 3005 3010 3015 3018 3030 3042 3044 3060", "to_the_nearest_spectators_Å": ["H17–H(l) 1.83", "C30–H(l) 2.23", "H3–H(l) 2.28"], "structure_Å": "Ru1 0.00 0.00 0.55; C2 4.59 -0.34 2.49; H3 5.53 -0.14 1.96; H4 4.45 -1.43 2.54; H5 4.71 0.04 3.53; C6 3.42 0.36 1.86; C7 3.62 1.77 1.48; H8 4.61 2.19 1.73; C9 2.49 2.66 1.69; H10 2.72 3.73 1.78; C11 1.21 2.23 2.11; C12 0.24 3.29 2.64; H13 0.80 4.24 2.67; C14 -0.97 3.47 1.72; H15 -1.71 4.18 2.13; H16 -1.47 2.48 1.63; H17 -1.28 3.47 0.27; C18 -0.23 2.99 4.07; H19 -0.78 3.86 4.47; H20 -0.92 2.13 4.10; H21 0.62 2.78 4.73; C22 0.96 0.81 2.35; H23 0.27 0.55 3.16; C24 2.10 -0.08 2.19; H25 2.02 -1.07 2.66; C26 -3.33 -0.60 1.88; H27 -3.61 0.37 2.28; C28 -4.14 -1.75 2.14; H29 -5.12 -1.62 2.60; C30 -3.49 -3.05 2.19; H31 -4.16 -3.85 2.54; C32 -2.17 -3.03 2.96; H33 -2.41 -2.81 4.02; H34 -1.69 -4.01 2.93; C35 -1.21 -1.94 2.44; H36 -0.73 -1.45 3.31; H37 -0.39 -2.42 1.87; C38 -1.89 -0.86 1.56; H39 -1.43 0.18 1.78; Ru(s) -0.70 1.10 -1.58; Ru(s) 0.62 -1.34 -1.57; Ru(s) -1.99 -1.19 -0.62; Ru(s) 1.26 2.17 -0.16; Ru(s) 2.55 -0.30 -0.08; Ru(s) 3.78 1.93 -0.80; Ru(s) 0.03 4.53 -0.05; Ru(s) -1.97 3.44 -1.58; Ru(s) -4.53 -0.96 0.08; Ru(s) -3.24 -3.42 0.08; H(l) -2.99 2.91 -0.07; H(l) -2.85 -4.86 1.06; H(l) 5.53 -1.73 0.33"}}, "notes": ["In RPBE the reactant lies above the free molecule at this structure, so barriers and rates from that state mean little there."], "doubts": ["Some of these results are doubtful; see the notes after them."], "notes_on_the_results": {"doubts": ["Ru(cymene)(chd)* has a ring that lies on the surface, and holds its Ru by only one carbon, so it's well on the way to splitting.", "In rev-vdW-DF2 1 of 7 starts of Ru(cymene)(chd)* didn't stay as they were. The lowest of those became Ru(chd)* + cymene*, 0.11 eV above the given state, which may be short-lived.", "On PET-MAD 19 of 56 starts of Ru(cymene)(chd)* broke up, so it may split where it reaches the slab, as most of those starts put it in a ready hole in the layer. Its state is only the lowest that stayed whole.", "Ru(cymene)(chd)* on the clean face has a ring that lies on the slab, and holds its Ru by only one carbon, so it's well on the way to splitting."]}, "run_times": ["a search for a fragment's layers with the learned potential PET-MAD (140 atoms): 1,670 s on 16 vCPUs (AMD EPYC).", "anneals by molecular dynamics, and relaxations with a learned potential, and not DFT (120 atoms): 63 s on one shared H100.", "relaxations with a learned potential, and not DFT (120 atoms): 1 s on one shared H100.", "rev-vdW-DF2 relaxation of a slab in our DFT code, 4 runs (120 atoms): 158 to 213 s each on 16 vCPUs (AMD EPYC).", "rev-vdW-DF2 single point on a slab in our DFT code, with a search for lower electronic states, 4 runs (120 to 159 atoms): 68 to 840 s each on 16 vCPUs (AMD EPYC, Intel Xeon).", "a search for a fragment's poses with the learned potential PET-MAD (139 atoms): 2,611 s on 16 vCPUs (AMD EPYC).", "a search for a step's saddles with the learned potential PET-MAD, 4 runs (139 to 159 atoms): 919 to 3,860 s each on 16 vCPUs (AMD EPYC, Intel Xeon).", "a search for a fragment's poses among spectators with the learned potential PET-MAD (159 atoms): 1,875 s on 16 vCPUs (AMD EPYC).", "rev-vdW-DF2 search for a saddle and its ends in our DFT code, with the learned potential PET-MAD choosing the steps, 5 runs (159 atoms): 1,273 to 8,814 s each on 16 vCPUs (AMD EPYC, Intel Xeon).", "r²SCAN+rVV10 single point on a slab in our DFT code, with a search for lower electronic states, 2 runs (120 to 159 atoms): 395 to 527 s each on 16 vCPUs (AMD EPYC, Intel Xeon).", "optB88-vdW single point on a slab in our DFT code, with a search for lower electronic states, 2 runs (120 to 159 atoms): 85 to 121 s each on 16 vCPUs (AMD EPYC, Intel Xeon).", "RPBE single point on a slab in our DFT code, with a search for lower electronic states, 2 runs (120 to 159 atoms): 63 to 116 s each on 16 vCPUs (AMD EPYC, Intel Xeon).", "rev-vdW-DF2 force constants of an adsorbate by finite differences in our DFT code, 7 runs (159 atoms): 1,675 to 3,094 s each on 16 vCPUs (Intel Xeon)."]}